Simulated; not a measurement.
{"reaction": "SeH(NEtMe) → SeH(NHMe) + C2H4", "what": "Loss of an alkene from NEtMe in (ethylmethylamido)hydridoselenium, in the gas", "ligands": {"NEtMe": "ethylmethylamido", "NHMe": "methylamido"}, "about": "Each species is calculated as one uncharged molecule in vacuum, in its lowest form found, whatever its form in a real solid, liquid or vapour. Molecules are chosen to fill series, and some have never been made.", "series": ["Loss of an alkene from NEtMe in MH(NEtMe), in the gas", "Loss of an alkene from X in SeHX, in the gas"], "method": {"program": "The DFT code, in Gaussian basis sets, with all electrons and scalar relativity (X2C).", "structures": "Shapes, conformers and spins were searched with the learned potential OrbMol-v2. The lowest few of each spin were then relaxed in PBE0-D3(BJ), which also gave the harmonic vibrations. That used x2c-TZVPPall on C and H, and the energies' basis on other atoms.", "energies": "Single points on those structures, each with a search for lower electronic states, in x2c-TZVPPall (quadruple zeta from K on) with added diffuse functions, and with no counterpoise correction. Open shells are unrestricted, and so is a singlet where that lowers it. Each species has the spin that is lowest in ωB97M-V, which is the main method. ωB97M(2) is a double hybrid.", "CCSD(T)": "On restricted Hartree–Fock orbitals, in x2c-TZVPPall, plus MP2's change on going to x2c-QZVPPall with added diffuse functions. Hf to Hg instead have cc-pwCVTZ-PP and cc-pwCVQZ-PP, with core potentials. The valence is correlated, with any shells just under it, and the rest is frozen. It isn't extrapolated to a complete basis.", "thermal_terms": "An ideal gas at 1 bar, of rigid rotors with PBE0-D3(BJ)'s unscaled harmonic vibrations. The entropy of modes under about 100 cm⁻¹ is damped by Grimme's formula. Only one conformer counts, so entropies and free energies of floppy molecules are rough. All the methods share these terms, and the spin–orbit shift.", "charges_and_bond_orders": "Intrinsic charges and spin populations come from the DFT code's own form of intrinsic atomic orbitals, and bond orders are Wiberg–Mayer indices in similar orbitals.", "spin_orbit_coupling": "Only degenerate radicals' first-order lowering is counted, from their PBE0 orbitals, or for a free atom from the DFT code's built-in PBE atom."}, "check_against_measurements": "This kind of step is unchecked, as the check had no such case. On 16 measured enthalpies of reductive elimination (of H2, CH4, SiH4 or a halogen, mostly from groups 13 and 14), ωB97M-V is off by a mean of 11 kJ/mol (3.7%), and passes the marks that were set beforehand.", "check_of_the_search": "Of 139 random reactions that were searched again, with 2.5 times the effort and other random starts, 0 of 263 species and 2 of 32 saddles came out over 4 kJ/mol lower. The largest fall in a barrier was 41 kJ/mol (13%). The reaction enthalpies moved by a mean of 0.1 kJ/mol (0.04%). That leaves out 1 whose repeat hadn't ended.", "products_less_reactants": {"enthalpy_at_298_K_kJ_per_mol": {"ωB97M-V": 85.5, "PBE0-D3(BJ)": 98.4, "r²SCAN-D4": 90.8, "ωB97M(2)": 89.6, "CCSD(T)": 84.7}, "agreement": "The 5 values agree on its sign. They span 14 kJ/mol, or 16% of ωB97M-V's.", "its_parts_kJ_per_mol": {"ωB97M-V electronic energy": 94.6, "spin–orbit shift": 0.0, "PBE0-D3(BJ) zero-point energy": -12.8, "heating to 298 K": 3.7}, "PBE0-D3(BJ)_entropy_at_298_K_J_per_mol_K": 163, "ωB97M-V_Gibbs_energy_at_1_bar_kJ_per_mol": {"298 K": 37, "500 K": 4, "700 K": -29}, "D3(BJ)_dispersion's_part_of_PBE0's_value_kJ_per_mol": 10.9}, "barrier": {"path": "One step, in the reactant's spin, in which a hydrogen moves from the alkyl group's second carbon to the ligand's donor atom, whose bond to that group breaks. No other mechanism was searched, and one may be faster.", "search": "It's the lowest found in 24 tries with the learned potential OrbMol-v2, refined in PBE0-D3(BJ). Only the potential's own saddle, which lies close by, was followed downhill to both sides.", "check_against_measurements": "This kind of step is unchecked, as the check had no such case. A check on 9 measured activation energies (of β-hydride elimination from alkyls of B, Al and Ga, and of the decay of SiH4, Si2H6 and GeH4) missed its marks, as only 5 gave a saddle in PBE0. With ωB97M-V added for such saddles, 9 of the same cases give one, and ωB97M-V is off by a mean of 10 kJ/mol (6.3%), and most on Si2H6, whose saddle lies under its products. Its changes between like molecules are 83% off, and too few are clear for a verdict.", "from_the_separate_reactants_to_the_saddle_without_tunnelling": {"enthalpy_at_298_K_kJ_per_mol": {"ωB97M-V": 281.2, "PBE0-D3(BJ)": 258.5, "r²SCAN-D4": 238.7, "ωB97M(2)": 277.3, "CCSD(T)": 267.7}, "agreement": "The 5 values agree on its sign. They span 43 kJ/mol, or 15% of ωB97M-V's.", "its_parts_kJ_per_mol": {"ωB97M-V electronic energy": 296.5, "spin–orbit shift": 0.0, "PBE0-D3(BJ) zero-point energy": -15.4, "heating to 298 K": 0.1}, "PBE0-D3(BJ)_entropy_at_298_K_J_per_mol_K": 1, "ωB97M-V_Gibbs_energy_at_1_bar_kJ_per_mol": {"298 K": 281, "500 K": 281, "700 K": 280}, "D3(BJ)_dispersion's_part_of_PBE0's_value_kJ_per_mol": -1.0}, "saddle_in_PBE0-D3(BJ)": {"imaginary_wavenumber_cm⁻¹": 1246, "breaking": [{"bond": "C–H", "length_Å": 1.673, "order": 0.28}, {"bond": "N–C", "length_Å": 1.544, "order": 0.87}], "forming": [{"bond": "N–H", "length_Å": 1.162, "order": 0.57}], "moving_hydrogen's_intrinsic_charge_e": 0.28, "centre's_intrinsic_charge_e": 0.0, "atoms_Å": "Se 0.000 0.000 0.000; H -0.979 -1.049 -0.306; C -1.240 0.749 -3.828; C -1.400 1.191 -2.432; N -0.072 0.610 -1.898; C 1.021 1.595 -2.047; H -0.948 1.487 -4.566; H -1.939 0.004 -4.191; H -0.069 0.008 -2.891; H -2.196 0.702 -1.870; H -1.416 2.262 -2.226; H 1.028 1.928 -3.085; H 0.858 2.448 -1.388; H 1.972 1.120 -1.810"}}, "rates": {"method": "Transition-state theory for this one path, with no tunnelling or recrossing. It's capped where the step or its reverse would outrun the collisions of hard spheres 5 Å across. It's the forward rate alone, in the high-pressure limit, so a small molecule at a reactor's pressure can be far slower, and a surface far faster. The rates aren't checked against measurements, and an error of 10 kJ/mol changes one 8-fold at 300 °C. The methods share their entropies, whose error can be tenfold too, and isn't in the spread.", "200 °C": {"log10_of_the_rate_per_s": {"ωB97M-V": -18.0, "PBE0-D3(BJ)": -15.5, "r²SCAN-D4": -13.3, "ωB97M(2)": -17.6, "CCSD(T)": -16.5}, "spread_across_methods_in_powers_of_ten": 4.7, "in_ωB97M-V": {"set_by": "the saddle", "ΔH_kJ_per_mol": 282, "log10_of_the_prefactor_of_exp(−ΔH/RT)_per_s": 13.1}}, "300 °C": {"log10_of_the_rate_per_s": {"ωB97M-V": -12.5, "PBE0-D3(BJ)": -10.4, "r²SCAN-D4": -8.6, "ωB97M(2)": -12.1, "CCSD(T)": -11.2}, "spread_across_methods_in_powers_of_ten": 3.9, "in_ωB97M-V": {"set_by": "the saddle", "ΔH_kJ_per_mol": 282, "log10_of_the_prefactor_of_exp(−ΔH/RT)_per_s": 13.2}}, "400 °C": {"log10_of_the_rate_per_s": {"ωB97M-V": -8.6, "PBE0-D3(BJ)": -6.8, "r²SCAN-D4": -5.3, "ωB97M(2)": -8.3, "CCSD(T)": -7.5}, "spread_across_methods_in_powers_of_ten": 3.3, "in_ωB97M-V": {"set_by": "the saddle", "ΔH_kJ_per_mol": 282, "log10_of_the_prefactor_of_exp(−ΔH/RT)_per_s": 13.3}}}, "species": [{"species": "SeH(NEtMe)", "name": "(ethylmethylamido)hydridoselenium", "formula": "C3H9NSe", "spin": "singlet", "starts_relaxed": {"by the learned potential": 32, "by DFT, until clearly higher": 2}, "in_PBE0-D3(BJ)": {"bonds_to_the_centre": [{"ligand": "H", "count": 1, "distances_Å": {"Se–H": 1.487}, "bond_order": 0.94, "relaxed_force_constant_N_per_m": 303, "ligand's_intrinsic_charge_e": 0.02}, {"ligand": "NEtMe", "count": 1, "distances_Å": {"Se–N": 1.842}, "bond_order": 0.96, "relaxed_force_constant_N_per_m": 282, "ligand's_intrinsic_charge_e": -0.17}], "angles_degrees": {"H–Se–N": [98]}, "centre's_charge_e": {"intrinsic": 0.14, "Bader": 0.45}, "dipole_moment_D": 1.39, "highest_filled_level_eV": -6.65, "orbital_gap_eV": 6.35, "zero_point_energy_kJ_per_mol": 310.4, "entropy_at_298_K_J_per_mol_K": 354, "strongest_harmonic_infrared_bands_[cm⁻¹,km/mol]": [[2281, 57], [2949, 46], [2966, 78], [3052, 38], [3067, 40]], "atoms_Å": "Se 0.000 0.000 0.000; H 0.285 -1.292 -0.679; C -2.594 0.978 -1.709; C -1.251 0.766 -2.368; N -0.123 1.066 -1.498; C 1.124 1.133 -2.232; H -2.733 0.298 -0.867; H -3.395 0.798 -2.427; H -2.681 2.001 -1.339; H -1.159 1.443 -3.224; H -1.179 -0.259 -2.771; H 1.380 0.183 -2.727; H 1.040 1.905 -3.002; H 1.937 1.398 -1.558"}}, {"species": "SeH(NHMe)", "name": "hydrido(methylamido)selenium", "formula": "CH5NSe", "spin": "singlet", "starts_relaxed": {"by the learned potential": 24, "by DFT, until clearly higher": 4}, "in_PBE0-D3(BJ)": {"bonds_to_the_centre": [{"ligand": "H", "count": 1, "distances_Å": {"Se–H": 1.484}, "bond_order": 0.94, "relaxed_force_constant_N_per_m": 308, "ligand's_intrinsic_charge_e": 0.03}, {"ligand": "NHMe", "count": 1, "distances_Å": {"Se–N": 1.837}, "bond_order": 0.98, "relaxed_force_constant_N_per_m": 287, "ligand's_intrinsic_charge_e": -0.18}], "angles_degrees": {"H–Se–N": [100]}, "centre's_charge_e": {"intrinsic": 0.15, "Bader": 0.45}, "dipole_moment_D": 1.67, "highest_filled_level_eV": -6.7, "orbital_gap_eV": 6.16, "zero_point_energy_kJ_per_mol": 163.4, "entropy_at_298_K_J_per_mol_K": 298, "strongest_harmonic_infrared_bands_[cm⁻¹,km/mol]": [[564, 47], [856, 35], [2300, 62], [2993, 62], [3078, 29]], "atoms_Å": "Se 0.000 0.000 0.000; H -0.233 1.037 1.036; C -0.447 2.081 -1.804; N 0.512 1.071 -1.402; H -0.054 2.611 -2.676; H -0.674 2.817 -1.022; H -1.379 1.595 -2.092; H 1.415 1.473 -1.198"}}, {"species": "C2H4", "name": "ethylene", "formula": "C2H4", "smiles": "C=C", "spin": "singlet"}], "run_times": ["search over shapes, conformers and spins, with the learned potential OrbMol-v2, 3 runs (6 to 14 atoms): 14 to 55 s each on 4 vCPUs (AMD EPYC).", "PBE0-D3(BJ) relaxations and vibrations, in the DFT code, 3 runs (6 to 14 atoms): 10 to 213 s each on 4 vCPUs (AMD EPYC).", "single points in four functionals, with PBE0's charges and bond orders, in the DFT code, 4 runs (6 to 14 atoms): 17 to 195 s each on 4 vCPUs (AMD EPYC).", "CCSD(T) in a triple-zeta basis, and MP2 in a quadruple-zeta one, in the DFT code, 2 runs (14 atoms): 71 to 94 s each on 16 vCPUs (AMD EPYC).", "CCSD(T) in a triple-zeta basis, and MP2 in a quadruple-zeta one, in the DFT code (8 atoms): 21 s on 8 vCPUs (AMD EPYC).", "CCSD(T) in a triple-zeta basis, and MP2 in a quadruple-zeta one, in the DFT code (6 atoms): 5 s on 4 vCPUs (AMD EPYC).", "search for the saddle point, with the learned potential OrbMol-v2 (14 atoms): 195 s on 4 vCPUs (AMD EPYC).", "PBE0-D3(BJ) saddle search and vibrations, in the DFT code (14 atoms): 98 s on 4 vCPUs (AMD EPYC)."]}